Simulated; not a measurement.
{"formula": "Ag5Au3S4", "space_group": "P1", "property": "spin–orbit splittings at the band edges", "method": {"name": "r²SCAN with spin–orbit coupling", "program": "dft", "known_error": "In our tests on 11 semiconductors with no atom heavier than tellurium, r²SCAN's split-off energies were typically 5% under the measured ones (in Carrier and Wei, arXiv:cond-mat/0403409), while its gaps are usually too narrow, and its spin splittings have had only one test against measurement (Sakano et al., arXiv:1205.3005)."}, "notes": ["The bands, and so the gap, were made self-consistent with spin–orbit coupling, with no atom moved.", "Coordinates of k are in the reciprocal axes of the conventional cell.", "The remaining notes are on the crystal's structure and ground state.", "r²SCAN puts Cu's and Ag's filled d levels too high, so such a compound's gap is typically 0.6 to 1.1 eV too narrow, and can close."], "caution": "The crystal's structure or ground state is in some doubt; see the notes after the results.", "values": {"r²SCAN_gap_without_the_coupling_eV": 1.28, "r²SCAN_gap_with_the_coupling_eV": 1.24, "valence_top_at": "near k = (0.04, −0.02, 0.04)", "conduction_bottom_at": "near k = (0.04, 0.03, −0.15)", "valence_spin_splitting_meV": 15, "valence_spin_splitting_coefficient_α_eV_Å": 0.14, "conduction_spin_splitting_meV": 27}, "structure": {"cell": {"a": 4.691, "b": 4.791, "c": 12.997, "alpha": 90.72, "beta": 89.98, "gamma": 111.44}, "sites": [["Ag", "1a", 0, 0, 0], ["Ag", "1a", -0.0412, 0.8709, 0.2258], ["Ag", "1a", 0.4368, 0.0564, 0.7531], ["Ag", "1a", 0.3983, 0.4223, 0.1491], ["Ag", "1a", 0.7202, 0.3256, 0.5057], ["Au", "1a", 0.2222, 0.5608, 0.8968], ["Au", "1a", 0.2748, 0.5185, 0.6311], ["Au", "1a", 0.2321, 0.5764, 0.3703], ["S", "1a", 0.4575, 0.8755, 0.0335], ["S", "1a", 0.5867, 0.782, 0.4997], ["S", "1a", 0.9972, 0.2244, 0.764], ["S", "1a", 0.8635, 0.3335, 0.2466]], "relaxed_in": "r²SCAN", "starting_structure": "a calculated one from the Materials Project"}, "ground_state": {"method": "r²SCAN", "program": "dft", "energy_above_hull_meV_per_atom": 35, "magnetic_order": "none"}, "notes_on_the_results": {"notes": ["Without the coupling, neither edge is a threefold level that lies clear of the other bands, so no split-off energy is given.", "Spins at the valence edge: the band's two branches lie 15 meV apart. The edge lies 0.060 Å⁻¹ from Γ, where time reversal makes them meet, and 2.7 meV higher than the band there. Near Γ they part by 2αk, with a linear coefficient α of 0.14 eV Å roughly along [1 0 0], 0.08 roughly along [1 2 0], and next to nothing at right angles to both. The spins mix Rashba's pattern with Dresselhaus's. Their component along any one axis makes up at most 75% of their squared length, with each direction of k weighted by its splitting squared. Rashba's pattern makes up 23% of the spins' squared length, with the same weights.", "Spins at the conduction edge: the band's two branches lie 27 meV apart. The edge lies 0.111 Å⁻¹ from Γ, where time reversal makes them meet, and 111 meV lower than the band there. That is more than the splitting, so the edge has been moved by something else, and no linear coefficient describes it. Close to Γ the band's branches part by 2αk, with α of 0.91 eV Å roughly along [3 3 −1], 0.29 roughly along [3 2 2], and next to nothing at right angles to both, which doesn't count as the edge's.", "The remaining notes are on the crystal's structure and ground state.", "The crystal's relaxation moved far from the starting structure.", "Started from a learned potential's guess instead, DFT relaxes the crystal into another form, with space group C2 and 23.47 Å³ per atom, which is 18 meV per atom lower, and which the energy above the hull doesn't count.", "Learned potentials relaxed some other structures of this formula and put them higher, and DFT didn't calculate them, so one may still be lower."]}, "run_times": {"this_property": ["r²SCAN+SOC single point with band energies (12 atoms, 40 k-points, with a search for the band edges over many further k-points): 78 s on 16 vCPUs (AMD EPYC)."]}}